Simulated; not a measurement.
{"defect": "interstitial O", "place": "1.8 Å into the amorphous Al₂O₃ from interface 2, ZnO(11-20) over amorphous Al₂O₃", "stack": "amorphous Al₂O₃ on ZnO(11-20)", "series": ["interstitial O in a stack of amorphous Al₂O₃ on ZnO(11-20), by its depth at interface 2, ZnO(11-20) over amorphous Al₂O₃"], "model": "The clean cell has 253 atoms and is 11.2 × 10.4 Å in the plane. It repeats 13 Å of ZnO and 12 Å of amorphous Al₂O₃, with no vacuum. The periodic stack has 13 Å of ZnO(11-20), at its own lattice, and 12 Å of amorphous Al₂O₃, with two abrupt interfaces and no hydrogen. The glass was melted and quenched between the crystal's faces, with springs to keep the crystal whole, on the learned potential NEP89, and then annealed on the learned potential PET-MAD, while a restraint kept the layers from polarising along the normal. This one was chosen from 8 that r²SCAN relaxed, by their energies, gaps, built-in fields and odd coordinations. r²SCAN aged it by keeping whichever of 210 local disturbances lowered it without ordering the glass further, and relaxed its atoms and its period. One that lowered it by 0.3 eV, at rough settings, wasn't kept. It is one model of many possible local structures. The disorder of so small a cell leaves a built-in field of about 0.7 V/nm in the film, in HSE06, which shifts its levels with depth.", "method": "Plane-wave PAW DFT in our DFT code, with waves that fade out about a cutoff of 510 eV and end at 561, the one k-point (¼, ¼, ¼) and 0.01 eV of Gaussian smearing. The meta-GGA r²SCAN and the screened hybrid HSE06 each relaxed all the atoms, at a fixed lattice. The learned potential PET-MAD, which knows no charge, relaxed 122 starts near this site and proposed 32 forms. Rough neutral single points, and then the relaxed states' orbitals, suggested which charges could be stable with the Fermi level between about -0.5 and 4.1 eV on HSE06's scale below. No charge past ±4 was tried, nor past ±2 in a cell that differs from the clean one only by an O atom or an added H. r²SCAN relaxed the likeliest forms, and some that were built by rule, with the charge +2, +1, 0, −1 or −2. In each charge that it held, it also relaxed any new form among the lowest two that another learned potential found from those forms and 32 or more distortions. That search had two rounds, whose starts and forms are counted together, repeats included. The second had more and other distortions, and handed up to twice as many forms to r²SCAN. HSE06 relaxed the lowest of them and further starts, with the charge +2, +1, 0, −1 or −2. Each charge's lowest state was then solved again, in every functional, with a free spin and a search for lower electronic states. A charge counts only if it stays at the defect. Its periodic images are removed by this study's own solution of Komsa and Pasquarello's model, with a Gaussian charge and a fitted dipole between layers of calculated permittivity, lined up at the far atoms. As a check, HSE06 relaxed each state again in a cell of twice the area, without that search. A layer's band edges are calculated apart, in the same functional on a k-mesh, and lined up by the potential at its inner atoms. They are the bulk material's, and lack a thin layer's confinement, though a monolayer's are those of the lone sheet. A crystal's have r²SCAN's shift from spin–orbit coupling, which nothing else has, and a glass's lie in the tails of its bands. No energy has vibrations or temperature.", "known_errors": "Against 10 measured levels of dangling bonds at Si and SiC under SiO₂, HSE06 was 0.58 eV off on average (28% of the gap). That failed our check, as it did no better between like cases than predicting no change. On Si its +1/0 levels were on average 0.31 eV too low (28%), and its 0/−1 levels 0.13 eV too high (12%). On SiC those of a C adatom over a second-layer C, which may not be the measured centre, were 2.01 eV too high (62%). Against 46 measured levels of main-group defects in bulk crystals, placed in the middle of such stacks' channels, HSE06 gave a value for 43, and was 0.13 eV off on average (7% of the gap). That missed our marks, but beat predicting no change between like cases. Against 24 measured levels of transition metals placed likewise, HSE06 was 0.18 eV off on average (13% of the gap). That passed our check. Against 9 measured levels in insulators, which are less surely assigned, HSE06 gave a value for 7, and was 0.54 eV off on average (8% of the insulator's calculated gap), mostly too low. That missed our marks, but beat predicting no change between like cases. Against 36 measured valence offsets at insulators, HSE06 was 0.73 eV off on average (36% of their size), mostly too low. That missed our marks, but beat predicting no change between like cases. HSE06's isotropic hyperfine couplings were a median of 22% from 9 measured ones. That missed our marks, but beat predicting no change between like cases. This stack's HSE06 barrier for holes from ZnO into amorphous Al₂O₃, as a mean over its interfaces, is 0.93 eV (85%) under the median of 2 laboratories' measurements. A 4×4 k-mesh moved r²SCAN's formation energies of seven defects by up to 0.03 eV (about 1%) in a stack on Si that is 12 Å wide, and a Si vacancy's by 0.18 eV (about 5%) in one of 11 Å. The search for forms had one round unless the method says two, and it can miss a lower one, above all in a glass. After one round, a harder search put some charge over 0.1 eV lower in r²SCAN in 18 of 70 random defects, by 0.55 eV on average (19% of those formation energies) and up to 1.3. After two, a third round did so in 8 of 50 others, by 0.47 eV on average (23% of those formation energies) and up to 1.0. A state with fewer than two unpaired electrons had our DFT code's light search for lower electronic states, and its standard one lowered none of 180 such states. In 139 defects, VASP's r²SCAN levels on the same structures differed by 0.02 eV on average (0.8% of the first layer's HSE06 gap).", "notes": ["In HSE06 these atoms have left their sites in the clean stack, by up to 1.8 Å: in charge −2, O202. The energies and levels of such a charge include that rearrangement.", "In HSE06's charge −2 the stack has rebonded well beyond the defect, and an atom over 5 Å away has moved by over 1 Å. Its energy and levels include that rearrangement.", "In HSE06's charge −2 the added atom has pushed one of the stack's own over 2 Å away. The place given is the added atom's, and the trap may lie several Å from it.", "The defect may have further levels in its own layer's wider gap, since a charge whose orbital lies in the bands of ZnO can't be kept on it here.", "A level within about 1 eV of an edge of amorphous Al₂O₃ may be that of a carrier which the glass traps by itself, beside the defect.", "In charge +1 it lies 0.9 Å into the ZnO from interface 2, ZnO(11-20) over amorphous Al₂O₃.", "At a level outside the gap of ZnO, one of the two charges would in time give its carrier to those bands. It stays at the defect here, since this thin cell's gap is wider or its own atoms hold it."], "conventions": "Edges, levels and orbitals count from each functional's own valence edge of ZnO, where that layer comes nearest to the defect. A formation energy has the Fermi level there, and exchanges atoms with O₂ molecules. Atoms keep their numbers in the clean stack. The near atoms' places count from the defect's centre, with z across the layers. Each is at its periodic image nearest that, so a bond may cross the cell's edge. An IAO charge is an atom's charge in our DFT code's intrinsic atomic orbitals. A distortion includes any shift of whole layers against each other, which so small a cell can exaggerate.", "band_edges_eV": {"HSE06": {"ZnO": {"valence": 0.0, "conduction": 2.52}, "amorphous Al₂O₃": {"valence": -0.49, "conduction": 4.95}}, "HISS": {"ZnO": {"valence": 0.0, "conduction": 3.44}, "amorphous Al₂O₃": {"valence": -0.58, "conduction": 5.93}}, "TASK": {"ZnO": {"valence": 0.0, "conduction": 2.21}, "amorphous Al₂O₃": {"valence": -0.68, "conduction": 5.44}}, "r²SCAN": {"ZnO": {"valence": 0.0, "conduction": 1.24}, "amorphous Al₂O₃": {"valence": -0.58, "conduction": 3.79}}, "G₀W₀ from HSE06, in the bulk crystal, on HSE06's scale, with no like correction to the defect's levels": {"known_error": "G₀W₀'s edges aren't shown to be better than the hybrids'. It has no vertex terms or vibrations, its gap of Si is 1.41 eV, or 26% over the 1.12 measured at room temperature, and a start from r²SCAN made seven crystals' gaps 6 to 15% narrower.", "ZnO": {"valence": -1.18, "conduction": 2.63}}}, "lowest held charges as the Fermi level rises through the gap of ZnO": {"HSE06": ["+1", "0", "−2"], "HISS": ["+2", "+1", "0", "−2"], "TASK": ["−2"], "r²SCAN": ["−2"]}, "charge_transition_levels": [{"charges": "+2/+1", "eV": {"HSE06": -0.03, "HISS": 0.47, "TASK": -1.34, "r²SCAN": -0.98}, "against ZnO": {"under the valence edge": ["HSE06", "TASK", "r²SCAN"], "in the gap": ["HISS"]}, "in_HSE06": {"both_charges_can_be_the_lowest": true, "mass_weighted_distortion_angstrom_root_u": 14.8, "note": "The two charges differ in their bonds, so the distortion and any relaxation energy include that rebonding, which may have a barrier.", "from the edges of ZnO, eV": {"over_valence": -0.03, "under_conduction": 2.55}, "from the edges of amorphous Al₂O₃, eV": {"over_valence": 0.46, "under_conduction": 4.98}, "eV in a cell of twice the area": 0.0}}, {"charges": "+1/0", "eV": {"HSE06": 0.31, "HISS": 0.66, "TASK": -0.27, "r²SCAN": -0.55}, "against ZnO": {"in the gap": ["HSE06", "HISS"], "under the valence edge": ["TASK", "r²SCAN"]}, "in_HSE06": {"both_charges_can_be_the_lowest": true, "mass_weighted_distortion_angstrom_root_u": 19.9, "note": "The two charges differ in their bonds, so the distortion and any relaxation energy include that rebonding, which may have a barrier.", "from the edges of ZnO, eV": {"over_valence": 0.31, "under_conduction": 2.21}, "from the edges of amorphous Al₂O₃, eV": {"over_valence": 0.8, "under_conduction": 4.64}, "at the fixed atoms of charge +1": {"vertical_level_eV": 2.76, "relaxation_energy_eV": 2.45}, "eV in a cell of twice the area": 0.25}}, {"charges": "0/−2", "eV": {"HSE06": 0.93, "HISS": 1.53, "TASK": -0.42, "r²SCAN": -0.1}, "against ZnO": {"in the gap": ["HSE06", "HISS"], "under the valence edge": ["TASK", "r²SCAN"]}, "in_HSE06": {"both_charges_can_be_the_lowest": true, "mass_weighted_distortion_angstrom_root_u": 13.8, "note": "The two charges differ in their bonds, so the distortion and any relaxation energy include that rebonding, which may have a barrier.", "from the edges of ZnO, eV": {"over_valence": 0.93, "under_conduction": 1.59}, "from the edges of amorphous Al₂O₃, eV": {"over_valence": 1.42, "under_conduction": 4.02}, "eV in a cell of twice the area": 0.9}}], "U = E(q+1) + E(q−1) − 2E(q), in eV, by q": {"+1": {"HSE06": 0.34, "HISS": 0.2, "TASK": 1.06, "r²SCAN": 0.43}}, "charge_states": [{"charge": "+2", "formation_energy_eV": {"HSE06": 0.43, "HISS": -0.56, "r²SCAN": 2.16}, "in_HSE06": {"net_spin_moment_mu_B": 0, "atoms": [{"atom": "O254", "bonds_angstrom": {"O197": 1.465, "Al174": 1.899, "Al166": 1.924}, "bond_angles_degrees": [74.8, 120.8, 142.3], "iao_charge": -0.45}, {"atom": "Zn4", "bonds_angstrom": {"O107": 1.966, "O245": 1.993, "O182": 2.039, "O216": 2.102, "O190": 2.277}, "iao_charge": 1.5, "iao_charge_in_the_clean_stack": 1.48}, {"atom": "O228", "bonds_angstrom": {"O182": 1.48, "Al161": 1.848, "Zn5": 2.165, "Zn15": 2.261}, "bond_angles_degrees": [73.9, 96.7, 111.7, 116.1, 119.8, 140.0], "iao_charge": -0.61, "iao_charge_in_the_clean_stack": -1.25}, {"atom": "O125", "bonds_angstrom": {"Al149": 1.755, "Al137": 1.792}, "bond_angles_degrees": [123.2], "iao_charge": -0.92, "iao_charge_in_the_clean_stack": -0.9}, {"atom": "Al166", "bonds_angstrom": {"O242": 1.827, "O190": 1.828, "O213": 1.874, "O254": 1.924, "O182": 2.108}, "iao_charge": 1.3, "iao_charge_in_the_clean_stack": 1.32}, {"atom": "Al149", "bonds_angstrom": {"O125": 1.755, "O189": 1.778, "O204": 1.782, "O124": 1.845}, "bond_angles_degrees": [84.8, 107.6, 110.2, 111.5, 120.0, 120.3], "iao_charge": 1.26, "iao_charge_in_the_clean_stack": 1.25}, {"atom": "O182", "bonds_angstrom": {"O228": 1.48, "Al161": 2.023, "Zn4": 2.039, "Al166": 2.108}, "bond_angles_degrees": [61.4, 88.9, 97.5, 118.4, 119.5, 172.1], "iao_charge": -0.54, "iao_charge_in_the_clean_stack": -1.02}, {"atom": "Al176", "bonds_angstrom": {"O218": 1.757, "O241": 1.762, "O240": 1.792, "O238": 1.821}, "bond_angles_degrees": [88.2, 95.5, 101.4, 105.1, 112.0, 152.4], "iao_charge": 1.26, "iao_charge_in_the_clean_stack": 1.25}], "new_bonds_angstrom": {"Zn4–O190": 2.28, "Zn4–O216": 2.1, "Al162–O183": 2.08, "Al166–O254": 1.92, "Al174–O254": 1.9, "O182–O228": 1.48, "O197–O254": 1.46}, "broken_bonds_angstrom": {"Zn4–O228": 3.04, "O125–Al166": 2.47, "Al149–O182": 2.84, "Al176–O207": 2.71}, "largest_move_of_a_host_atom_angstrom": {"within 5 Å": 1.0, "beyond": 0.34}, "included_correction_for_periodic_images_eV": 0.37, "near_atoms_angstrom": {"O190": [-0.66, -0.37, 0.31], "Al153": [1.14, 0.01, 1.0], "Al166": [-1.47, 1.08, -0.45], "O226": [1.88, 0.55, -0.79], "Al156": [0.8, -0.16, -2.04], "Al147": [-0.49, -2.21, -0.15], "O254": [0.0, 2.28, -0.11], "O242": [-0.82, 0.67, -2.11], "O197": [0.94, 2.01, 0.98], "O231": [1.22, -1.9, 0.94], "O117": [0.38, -1.85, -1.69], "O245": [0.43, -0.03, 2.68], "Zn4": [-1.54, -0.18, 2.4], "O182": [-2.12, 1.55, 1.5], "O121": [2.95, -0.19, 1.32], "Al174": [1.69, 2.81, -0.78], "Zn6": [0.32, -2.09, 2.74], "O125": [-3.52, -0.19, 0.07], "O213": [-2.53, 2.58, -0.82], "O216": [-1.6, -2.28, 2.54], "O228": [-1.71, 2.83, 2.11], "Zn5": [0.39, 3.04, 2.58], "Al137": [-3.75, -1.91, -0.37], "Al161": [-2.92, 3.27, 0.78], "O107": [-2.48, 0.01, 4.11], "Al149": [-4.77, 0.78, 0.83], "O204": [4.94, 1.17, -0.06], "O124": [-4.58, 2.61, 0.96], "O189": [-5.24, 0.07, 2.39], "Zn15": [-2.5, 3.4, 4.16], "O218": [2.8, -4.3, -8.21], "O240": [4.61, -2.98, -9.23], "Al176": [4.25, -4.73, -9.1], "O241": [-5.4, 4.89, -9.26], "O238": [3.37, 5.07, -10.57]}}, "change of HSE06's formation energy in a cell of twice the area, eV": -0.04}, {"charge": "+1", "formation_energy_eV": {"HSE06": 0.41, "HISS": -0.09, "r²SCAN": 1.18}, "in_HSE06": {"net_spin_moment_mu_B": 1, "atoms": [{"atom": "O254", "bonds_angstrom": {"O228": 1.304, "Zn15": 2.11, "Zn5": 2.183}, "bond_angles_degrees": [90.0, 119.9, 135.7], "iao_charge": -0.4}, {"atom": "O228", "bonds_angstrom": {"O254": 1.304, "Al161": 1.877}, "bond_angles_degrees": [115.6], "iao_charge": -0.22, "iao_charge_in_the_clean_stack": -1.25}, {"atom": "Zn4", "bonds_angstrom": {"O107": 1.971, "O245": 1.985, "O182": 1.988, "O190": 2.239}, "bond_angles_degrees": [78.5, 80.0, 104.9, 107.8, 133.0, 162.9], "iao_charge": 1.5, "iao_charge_in_the_clean_stack": 1.48}, {"atom": "Zn5", "bonds_angstrom": {"O197": 1.899, "O208": 1.923, "O106": 1.924, "O254": 2.183}, "bond_angles_degrees": [88.3, 93.6, 97.8, 105.2, 119.3, 134.2], "iao_charge": 1.5, "iao_charge_in_the_clean_stack": 1.49}, {"atom": "Zn15", "bonds_angstrom": {"O90": 1.936, "O97": 1.946, "O112": 1.968, "O254": 2.11}, "bond_angles_degrees": [96.3, 97.3, 110.6, 113.2, 117.0, 120.9], "iao_charge": 1.46, "iao_charge_in_the_clean_stack": 1.46}], "new_bonds_angstrom": {"Zn4–O190": 2.24, "Zn5–O254": 2.18, "Zn15–O254": 2.11, "Al162–O183": 2.09, "O228–O254": 1.3}, "broken_bonds_angstrom": {"Zn4–O228": 3.36, "Zn5–O228": 2.54, "Zn15–O228": 2.98}, "largest_move_of_a_host_atom_angstrom": {"within 5 Å": 1.06, "beyond": 0.26}, "hirshfeld_spins": {"O228": 0.47, "O254": 0.44}, "hyperfine_couplings_MHz": [{"atom": "O228", "isotope": "O-17", "isotropic": -47.8, "principal_values": [-227.1, 40.4, 43.4]}, {"atom": "O254", "isotope": "O-17", "isotropic": -44.5, "principal_values": [-211.1, 36.9, 40.8]}, {"atom": "Al161", "isotope": "Al-27", "isotropic": -12.1, "principal_values": [-13.3, -13.1, -9.9]}, {"atom": "O225", "isotope": "O-17", "isotropic": -6.6, "principal_values": [-11.5, -4.2, -4.2]}], "localised_orbitals": [{"eV": 1.9, "spin": "down", "filling": 0.0, "share_on_the_near_atoms": 0.98, "largest_shares": {"O228": 0.45, "O254": 0.42}}], "included_correction_for_periodic_images_eV": 0.11, "near_atoms_angstrom": {"O190": [-0.78, -0.37, 0.29], "Al153": [1.21, 0.18, 0.95], "O226": [1.89, 0.36, -0.82], "Al156": [0.68, -0.21, -1.98], "Al166": [-2.04, 0.69, -0.5], "Al147": [-0.51, -2.21, -0.06], "O242": [-0.97, 0.59, -2.07], "O231": [1.19, -1.83, 0.94], "O197": [1.22, 2.05, 0.83], "O117": [0.29, -1.91, -1.67], "O245": [0.44, 0.1, 2.63], "Zn4": [-1.52, 0.15, 2.34], "O182": [-2.7, 1.31, 1.24], "O121": [3.02, -0.21, 1.31], "Zn6": [0.29, -1.96, 2.74], "O213": [-2.6, 2.51, -0.9], "O228": [-1.21, 3.39, 1.51], "Zn5": [1.11, 3.01, 2.47], "O254": [-1.05, 2.92, 2.72], "Al161": [-2.91, 3.13, 0.75], "O107": [-2.4, 0.07, 4.1], "O106": [1.46, 2.57, 4.31], "O208": [0.97, 4.92, 2.42], "Zn15": [-2.42, 3.45, 4.23], "O90": [-1.46, 2.66, 5.72], "O97": [-4.21, 2.71, 4.11], "O112": [-2.36, -5.03, 3.91]}}, "change of HSE06's formation energy in a cell of twice the area, eV": -0.01, "higher_forms_without_the_electronic_search": {"r²SCAN": [{"eV_higher": 0.26, "net_spin_moment_mu_B": 1, "new_bonds_angstrom": {"Zn4–O216": 2.18, "Al166–O254": 1.98, "Al174–O254": 1.93, "O197–O254": 1.51}, "broken_bonds_angstrom": {"Zn4–O228": 3.16, "O125–Al166": 2.39, "Al176–O207": 2.55}}]}}, {"charge": "0", "formation_energy_eV": {"HSE06": 0.72, "HISS": 0.57, "r²SCAN": 0.64}, "in_HSE06": {"net_spin_moment_mu_B": 0, "atoms": [{"atom": "O254", "bonds_angstrom": {"O190": 1.432, "Al153": 1.837, "Al156": 1.917}, "bond_angles_degrees": [105.7, 114.0, 133.7], "iao_charge": -0.46}, {"atom": "Al147", "bonds_angstrom": {"O126": 1.702, "O117": 1.797, "O202": 1.804, "O190": 1.862}, "bond_angles_degrees": [92.1, 95.8, 96.6, 114.3, 123.3, 132.5], "iao_charge": 1.31, "iao_charge_in_the_clean_stack": 1.27}, {"atom": "O231", "bonds_angstrom": {"Al162": 1.741, "Al141": 1.918, "Zn6": 1.963}, "bond_angles_degrees": [110.0, 112.3, 116.2], "iao_charge": -1.03, "iao_charge_in_the_clean_stack": -0.98}, {"atom": "Al153", "bonds_angstrom": {"O197": 1.776, "O121": 1.812, "O245": 1.834, "O254": 1.837, "O226": 1.955}, "iao_charge": 1.22, "iao_charge_in_the_clean_stack": 1.19}, {"atom": "O190", "bonds_angstrom": {"O254": 1.432, "Al147": 1.862, "Al166": 1.942}, "bond_angles_degrees": [84.4, 109.2, 129.4], "iao_charge": -0.45, "iao_charge_in_the_clean_stack": -0.91}], "new_bonds_angstrom": {"Al141–O231": 1.92, "Al153–O254": 1.84, "Al156–O254": 1.92, "O190–O254": 1.43}, "broken_bonds_angstrom": {"Al147–O231": 2.63, "Al153–O190": 3.01, "Al153–O231": 3.18}, "largest_move_of_a_host_atom_angstrom": {"within 5 Å": 0.8, "beyond": 0.28}, "included_correction_for_periodic_images_eV": 0.0, "near_atoms_angstrom": {"O254": [0.0, 0.0, 0.0], "O190": [-1.13, -0.84, 0.26], "Al153": [1.4, 0.59, 1.02], "Al156": [0.68, -0.15, -1.78], "Al166": [-2.15, 0.59, -0.57], "O226": [2.08, 0.64, -0.81], "O242": [-1.07, 0.48, -2.09], "O117": [0.32, -1.93, -1.65], "O245": [0.48, 0.15, 2.55], "Al147": [-0.77, -2.56, -0.37], "O197": [1.3, 2.36, 0.91], "Zn4": [-1.39, 0.79, 2.59], "O182": [-2.67, 1.08, 1.15], "O231": [1.4, -2.58, 1.12], "Zn6": [0.31, -1.93, 2.62], "O121": [2.97, -0.26, 1.34], "O213": [-2.52, 2.47, -0.82], "O202": [-2.45, -2.92, -0.93], "Al162": [3.09, -2.2, 1.18], "O126": [-0.53, -4.04, 0.42], "Al141": [1.15, -4.46, 0.82]}}, "change of HSE06's formation energy in a cell of twice the area, eV": -0.07, "higher_forms_without_the_electronic_search": {"HSE06": [{"eV_higher": 0.22, "net_spin_moment_mu_B": 0, "new_bonds_angstrom": {"Zn3–O254": 2.22, "Al161–O254": 1.79, "O228–O254": 1.44}, "broken_bonds_angstrom": {"Al161–O228": 2.81}}], "r²SCAN": [{"eV_higher": 0.14, "net_spin_moment_mu_B": 0, "new_bonds_angstrom": {"Zn3–O254": 2.2, "Al161–O254": 1.79, "O228–O254": 1.48}, "broken_bonds_angstrom": {"Al161–O228": 2.83}}, {"eV_higher": 0.42, "net_spin_moment_mu_B": 0, "new_bonds_angstrom": {"Zn3–O254": 2.06, "Al147–O216": 2.17, "Al161–O254": 1.79, "O228–O254": 1.47}, "broken_bonds_angstrom": {"Zn3–O216": 2.95, "Al161–O228": 2.81}}, {"eV_higher": 0.49, "net_spin_moment_mu_B": 0, "new_bonds_angstrom": {"Al174–O254": 1.88, "O197–O254": 1.53}}, {"eV_higher": 0.59, "net_spin_moment_mu_B": 0, "new_bonds_angstrom": {"Al161–O254": 1.83, "O213–O254": 1.49}, "broken_bonds_angstrom": {"Al161–O213": 2.45}}, {"eV_higher": 1.49, "net_spin_moment_mu_B": 0, "new_bonds_angstrom": {"Zn4–O254": 2.04, "Al161–O254": 1.93, "Al166–O254": 1.83, "O182–O254": 1.48}, "broken_bonds_angstrom": {"Al161–O182": 2.8, "Al166–O182": 2.83}}]}}, {"charge": "−2", "formation_energy_eV": {"HSE06": 2.58, "HISS": 3.63, "r²SCAN": 0.44}, "in_HSE06": {"net_spin_moment_mu_B": 0, "atoms": [{"atom": "O254", "bonds_angstrom": {"Al153": 1.823, "Al147": 1.92, "Al166": 1.994, "Al156": 2.07}, "bond_angles_degrees": [91.3, 91.5, 94.5, 95.5, 127.4, 139.6], "iao_charge": -0.9}, {"atom": "Al140", "bonds_angstrom": {"O243": 1.751, "O220": 1.764, "O234": 1.773, "O123": 1.776}, "bond_angles_degrees": [85.9, 101.1, 106.7, 111.6, 115.4, 126.3], "iao_charge": 1.36, "iao_charge_in_the_clean_stack": 1.33}, {"atom": "O215", "bonds_angstrom": {"Al167": 1.759, "Al148": 1.802, "Al178": 1.955}, "bond_angles_degrees": [94.1, 95.5, 141.2], "iao_charge": -0.92, "iao_charge_in_the_clean_stack": -0.91}, {"atom": "Al147", "bonds_angstrom": {"O126": 1.76, "O190": 1.797, "O117": 1.835, "O254": 1.92, "O231": 2.004}, "iao_charge": 1.24, "iao_charge_in_the_clean_stack": 1.27}, {"atom": "O202", "bonds_angstrom": {"Al163": 1.712, "Al169": 1.871, "Al137": 1.899}, "bond_angles_degrees": [96.6, 112.0, 149.4], "iao_charge": -0.92, "iao_charge_in_the_clean_stack": -0.89}, {"atom": "Al153", "bonds_angstrom": {"O197": 1.784, "O254": 1.823, "O121": 1.847, "O245": 1.851, "O226": 1.956}, "iao_charge": 1.21, "iao_charge_in_the_clean_stack": 1.19}, {"atom": "O190", "bonds_angstrom": {"Al147": 1.797, "Al166": 1.799, "Al137": 1.846}, "bond_angles_degrees": [102.2, 102.3, 149.6], "iao_charge": -0.92, "iao_charge_in_the_clean_stack": -0.91}, {"atom": "O231", "bonds_angstrom": {"Al162": 1.763, "Al147": 2.004, "Zn6": 2.016, "Al141": 2.057}, "bond_angles_degrees": [87.5, 93.6, 106.6, 110.6, 115.9, 141.7], "iao_charge": -0.99, "iao_charge_in_the_clean_stack": -0.98}], "new_bonds_angstrom": {"Al137–O190": 1.85, "Al141–O231": 2.06, "Al147–O254": 1.92, "Al148–O221": 2.05, "Al153–O254": 1.82, "Al156–O254": 2.07, "Al166–O254": 1.99, "Al169–O202": 1.87, "Al170–O185": 1.99, "Al178–O215": 1.96}, "broken_bonds_angstrom": {"Al140–O215": 2.8, "Al147–O202": 3.67, "Al153–O190": 4.3, "Al153–O231": 3.07, "Al159–O185": 2.65, "Al166–O213": 2.99}, "largest_move_of_a_host_atom_angstrom": {"within 5 Å": 2.19, "beyond": 1.8}, "included_correction_for_periodic_images_eV": 0.3, "near_atoms_angstrom": {"O254": [-0.15, -0.34, 0.13], "Al153": [1.2, 0.54, 0.98], "Al156": [0.7, -0.18, -1.75], "Al166": [-2.02, -0.03, -0.48], "O226": [2.0, 0.71, -0.8], "Al147": [-0.36, -2.24, -0.08], "O242": [-1.0, 0.46, -2.05], "O117": [0.59, -1.98, -1.63], "O245": [0.42, 0.18, 2.62], "O197": [1.18, 2.32, 0.9], "O190": [-2.03, -1.83, -0.58], "O182": [-2.56, 0.95, 0.98], "O231": [1.24, -2.53, 1.11], "Zn4": [-1.46, 0.78, 2.57], "O121": [2.83, -0.25, 1.35], "Zn6": [0.29, -1.84, 2.75], "O213": [-2.41, 2.92, -0.8], "Al162": [2.97, -2.19, 1.2], "O126": [-0.58, -3.95, 0.29], "Al167": [-1.44, 1.04, -3.64], "Al137": [-3.83, -2.21, -0.59], "Al141": [1.04, -4.54, 0.73], "O215": [-1.71, -0.24, -4.82], "O234": [0.13, -2.8, -4.43], "O123": [-2.82, -3.06, -3.31], "Al163": [-2.31, -4.33, -2.06], "O202": [-3.46, -4.06, -0.82], "Al140": [-1.62, -3.03, -4.62], "Al178": [-0.36, 0.42, -6.06], "Al169": [-4.32, -4.65, 0.73], "Al148": [-2.88, -0.76, -6.09], "O243": [-2.19, -2.41, -6.15], "O220": [-1.85, -4.63, -5.32]}}, "change of HSE06's formation energy in a cell of twice the area, eV": -0.14, "higher_forms_without_the_electronic_search": {"r²SCAN": [{"eV_higher": 0.12, "net_spin_moment_mu_B": 0, "new_bonds_angstrom": {"Al137–O190": 1.85, "Al141–O231": 2.07, "Al147–O254": 1.93, "Al153–O254": 1.82, "Al156–O254": 2.07, "Al166–O254": 2.0, "Al169–O202": 1.87, "Al170–O185": 2.01}, "broken_bonds_angstrom": {"Al147–O202": 3.68, "Al153–O190": 4.3, "Al153–O231": 3.07, "Al159–O185": 2.69, "Al166–O213": 2.95}}, {"eV_higher": 0.75, "net_spin_moment_mu_B": 0, "new_bonds_angstrom": {"Al137–O190": 1.84, "Al141–O231": 1.9, "Al147–O211": 1.94, "Al153–O254": 1.78, "Al156–O254": 1.9, "Al166–O254": 1.87, "Al169–O202": 1.9, "Al170–O185": 2.01, "Al178–O215": 1.99}, "broken_bonds_angstrom": {"Al140–O215": 2.66, "Al147–O202": 3.05, "Al147–O231": 2.98, "Al153–O190": 4.43, "Al153–O231": 3.32, "Al159–O185": 2.74, "Al166–O213": 3.08}}, {"eV_higher": 1.07, "net_spin_moment_mu_B": 0, "new_bonds_angstrom": {"Zn8–O125": 2.15, "Al137–O190": 1.87, "Al141–O231": 1.87, "Al148–O221": 2.03, "Al153–O254": 1.77, "Al156–O254": 1.96, "Al166–O254": 1.78, "Al170–O185": 2.04, "Al178–O215": 2.03}, "broken_bonds_angstrom": {"O125–Al166": 3.44, "Al140–O215": 2.54, "Al147–O231": 3.37, "Al153–O190": 4.36, "Al153–O231": 3.34, "Al159–O185": 2.67}}, {"eV_higher": 1.44, "net_spin_moment_mu_B": 0, "new_bonds_angstrom": {"Al137–O190": 1.83, "Al141–O231": 1.88, "Al147–O211": 2.27, "Al153–O254": 1.76, "Al156–O254": 1.87, "Al166–O254": 1.83}, "broken_bonds_angstrom": {"Al147–O231": 3.21, "Al153–O190": 4.06, "Al153–O231": 3.32, "Al166–O213": 2.69}}]}}], "to_add_to_HSE06's_formation_energies_eV": {"with O from amorphous Al₂O₃ that is in equilibrium with the element Al": 5.0}, "charges_tried_and_not_held": {"HSE06": {"−1": "the charge or a change of bonds went elsewhere in the stack"}, "r²SCAN": {"−1": "the charge or a change of bonds went elsewhere in the stack"}}, "agreement_of_the_functionals": {"formation_energies_of_one_sign": "2 of 4"}, "run_times": ["r²SCAN relaxation in our DFT code (253 atoms): 73 s on 16 vCPUs (AMD EPYC).", "search of the defect's forms with the learned potential PET-MAD, 2 runs (254 atoms): 637 to 728 s each on 16 vCPUs (AMD EPYC, Intel Xeon).", "r²SCAN single point with a search for lower states in our DFT code (253 atoms): 106 s on 16 vCPUs (AMD EPYC).", "r²SCAN rough single points on the proposed forms in our DFT code, 8 runs (254 atoms): 139 to 213 s each on 16 vCPUs (AMD EPYC 9755, Intel Xeon 6975P-C).", "r²SCAN relaxation in our DFT code, 32 runs (253 to 254 atoms): 11 to 23 s each on one H100.", "relaxations with a learned potential, and not DFT, 8 runs (254 atoms): 8 to 22 s each on one shared H100.", "r²SCAN single point with a search for lower states in our DFT code, 6 runs (254 atoms): 11 to 27 s each on one H100.", "HSE06 relaxation in our DFT code (253 atoms): 286 s on 16 vCPUs (AMD EPYC).", "HSE06 single point with a search for lower states in our DFT code (253 atoms): 45 s on one H200.", "HSE06 relaxation in our DFT code, 11 runs (254 to 507 atoms): 16 to 98 s each on one H100.", "HSE06 single point with a search for lower states in our DFT code, 5 runs (254 atoms): 33 to 66 s each on one H100.", "HISS single point with a search for lower states in our DFT code, 4 runs (254 atoms): 47 to 58 s each on one H100.", "HISS single point with a search for lower states in our DFT code (253 atoms): 56 s on one H200.", "TASK single point with a search for lower states in our DFT code, 4 runs (254 atoms): 11 to 13 s each on one H100.", "TASK single point with a search for lower states in our DFT code (253 atoms): 144 s on 16 vCPUs (AMD EPYC).", "HSE06 relaxation in our DFT code (506 atoms): 1,159 s on 60 vCPUs (Intel Xeon)."]}